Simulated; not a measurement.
{"formula": "Ag6AtCl5", "space_group": "C2/m", "property": "refractive index and optical absorption", "method": {"name": "r²SCAN with spin–orbit coupling, by independent particles, with the shift that would give HSE06's gap without the coupling, and without excitons, local fields or phonons", "program": "dft", "known_error": "In our tests it missed 15 measured gaps of compounds of Tl, Pb or Bi by 0.4 eV on average, mostly too low, and eight refractive indices were 4% too high."}, "notes": ["Each transition is smeared by 0.1 eV, which limits how well an onset is placed.", "The remaining notes are on the crystal's structure and ground state.", "Nearly all the compounds of At from which the hull is built are copies of like elements' compounds, so a missing competing phase is likelier than usual.", "Spin–orbit coupling, left out unless a result names it, is strong in At. In our r²SCAN tests it raised four astatides' formation energies by 0.2 eV per At atom, lowered KAtF₄'s by as much, and narrowed the astatides' gaps by up to 0.9 eV.", "r²SCAN puts Cu's and Ag's filled d levels too high, so such a compound's gap is typically 1 to 2 eV too narrow, and can close.", "With spin–orbit coupling a gap in r²SCAN is usually too narrow, so it needn't be nearer the real one than the gap without."], "caution": "Some of these results are doubtful; see the notes after them.", "values": {"refractive_index_at_long_wavelengths": 2.23, "electronic_permittivity": 4.95, "refractive_index_at_589_nm": 2.35, "refractive_index_at_589_nm_by_polarisation": {"nearly perpendicular to the bc plane": 2.33, "along b": 2.34, "at 4° from c": 2.37}, "birefringence_at_long_wavelengths": 0.006, "birefringence_at_589_nm": 0.041, "abbe_number": null, "onset_of_direct_absorption_at_1_per_μm_eV": 2.27, "onset_above_band_gap_eV": 0.64, "onset_of_direct_absorption_at_10_per_μm_eV": 3.87, "direct_absorption_at_589_nm_per_μm": 0.82, "efficiency_of_an_ideal_solar_cell_0.5_μm_thick_by_direct_absorption_percent": 14.5}, "structure": {"cell": {"a": 6.975, "b": 12.049, "c": 6.948, "beta": 109.34}, "sites": [["Ag", "4i", 0.2684, 0, 0.7386], ["Ag", "8j", 0.2364, 0.3217, 0.7436], ["At", "2a", 0, 0, 0], ["Cl", "2d", 0, 0.5, 0.5], ["Cl", "4g", 0, 0.3348, 0], ["Cl", "4h", 0, 0.169, 0.5]], "relaxed_in": "r²SCAN", "starting_structure": "a guess, made by putting other elements into another crystal's structure, with its cell estimated from like compounds, by learned potentials and a fit to DFT's volumes"}, "ground_state": {"method": "r²SCAN", "program": "dft", "energy_above_hull_meV_per_atom": 21, "magnetic_order": "none"}, "notes_on_the_results": {"notes": ["Every transition is moved up by 0.74 eV, which without the coupling would make the least direct gap 1.95 eV, as in HSE06. The coupling narrows r²SCAN's least direct gap by 0.21 eV, to 0.99 eV, which the shift makes 1.74 eV. It narrows r²SCAN's band gap by 0.20 eV, and the same change turns the 1.83 eV in HSE06 into 1.63 eV.", "Direct absorption that is under 1 per μm, but can still matter in a thick piece, begins at the least direct gap of 1.74 eV. The absorption at 589 nm is rough: near that height above the edge, a sum on this k-mesh without the coupling is up to 20% off the converged absorption. The absorption that is given below without the coupling is the converged one.", "Some polarisation reaches 1 per μm at 2.12 eV, and at 2.45 eV all of them do, a spread of 0.33 eV. The first polarisation lies at 7° from c and the last at 5° from c, 1° apart. In between, the strongest absorption falls back to 1.2 per μm, at 2.39 eV.", "Up to 9 eV, the mean ε₂, smoothed by 0.1 eV, has a peak of 6.6 at 5.7 eV.", "Light of 589 nm lies above the direct gap, so the index there is the real part of a complex one, which we haven't tested and which can change fast with the wavelength. The mean index rises by 0.0470 from 656 to 486 nm, for an Abbe number of 28.6, which doesn't count, since the crystal absorbs at or near those wavelengths.", "Sunlight (AM1.5G) offers 24.7 mA/cm² above the band gap of 1.63 eV, of which a film 500 nm thick on a mirror, with no reflection at its front, absorbs 12.0 by direct transitions. With only the radiative loss of a perfect absorber with that gap, a film's efficiency would be 14.5%.", "Without the coupling, by the same functional and shift, absorption would reach 1 per μm at 3.11 eV, which is 1.28 eV above its band gap of 1.83 eV; the spread between polarisations would be 0.31 eV; at 589 nm the absorption would be 0.20 per μm and the index 2.31; a film's efficiency would be 7.5%."]}, "run_times": {"this_property": ["r²SCAN single point (12 atoms, 36 k-points): 19 s on 4 vCPUs (Intel Xeon).", "HSE06 single point with band energies (12 atoms, 4×4×4 k-mesh, bands at 2 k-points): 30 s on 16 vCPUs (AMD EPYC).", "r²SCAN+SOC single point with band energies (12 atoms, 36 k-points, with a search for the band edges over many further k-points): 5.5 min on 16 vCPUs (Intel Xeon).", "r²SCAN+SOC single point with independent-particle optics (12 atoms, 5×5×5 k-mesh, 10×10×10 k-mesh for the optics, 104 empty bands): 57 min on 16 vCPUs (Intel Xeon).", "r²SCAN single point with independent-particle optics (12 atoms, 5×5×5 k-mesh, 10×10×10 k-mesh for the optics, 52 empty bands): 2.7 min on 16 vCPUs (Intel Xeon).", "r²SCAN single point with independent-particle optics (12 atoms, 4×4×4 k-mesh, 52 empty bands, k·p interpolation between the k-points): 16 min on 4 vCPUs (Intel Xeon).", "Together these used 19 vCPU-hours."]}}